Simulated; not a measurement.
{"formula": "MgTe", "space_group": "R3m", "property": "relaxed structure and formation energy", "method": {"name": "r²SCAN+rVV10", "program": "dft", "known_error": "On compounds with a large volume per atom in our tests, it missed measured formation enthalpies by 0.06 eV per atom and volumes by 1.7% on average. Its competing phases and elements may have used one too. Put on one zero, their energies agreed within 0.13 meV per atom in nine of ten, but about one magnetic run in fifty ended in another state."}, "notes": ["A learned potential took the relaxation's first steps, and DFT finished it. No distortion of lower symmetry was looked for, except any that an order of spins or orbitals brings, so the crystal may be unstable against one.", "The values with spin–orbit coupling rest on a further run, with no atom moved. All the others leave it out.", "The hull is built from a list of measured and predicted phases of these elements, in the same method. Most of those were relaxed by a learned potential and then loosely by DFT, which in a few left the potential's cell as it was.", "A label such as Mg1 counts that element's sites, in the structure's order.", "The formation energy is relative to hcp Mg and trigonal Te.", "The gap in r²SCAN+rVV10 is typically 20 to 30% too narrow, by our tests.", "With spin–orbit coupling a gap in r²SCAN+rVV10 is usually too narrow, so it needn't be nearer the real one than the gap without."], "structure": {"cell": {"a": 4.559, "c": 33.413}, "sites": [["Mg", "3a", 0, 0, 0], ["Mg", "3a", 0, 0, 0.222], ["Mg", "3a", 0, 0, 0.4444], ["Te", "3a", 0, 0, 0.0835], ["Te", "3a", 0, 0, 0.3056], ["Te", "3a", 0, 0, 0.528]], "relaxed_in": "r²SCAN+rVV10", "before_relaxation": {"source": "a calculated one from the Alexandria database", "space_group": "R3m", "cell": {"a": 4.61, "c": 33.754}, "sites": [["Mg", "3a", 0, 0, 0], ["Mg", "3a", 0, 0, 0.222], ["Mg", "3a", 0, 0, 0.4443], ["Te", "3a", 0, 0, 0.0836], ["Te", "3a", 0, 0, 0.3057], ["Te", "3a", 0, 0, 0.528]]}}, "values": {"formation_energy_eV_per_atom": -1.029, "energy_above_hull_meV_per_atom": 0, "cohesive_energy_eV_per_atom": 3.19, "band_gap_eV": 3.13, "gap_is_direct": true, "least_direct_gap_eV": 3.13, "density_g_per_cm3": 3.78, "volume_Å3_per_atom": 33.41, "magnetic_order": "none", "formation_energy_with_spin_orbit_eV_per_atom": -1.02, "band_gap_with_spin_orbit_eV": 2.88, "least_direct_gap_with_spin_orbit_eV": 2.88, "dimensions_of_bonding": 3, "is_polar": true, "nearest_neighbours_Å": {"Mg–Te": 2.79}, "neighbours": {"Mg1": "4 Te at 2.79 Å [MgTe₄ tetrahedron]", "Mg2": "4 Te at 2.79 Å [MgTe₄ tetrahedron]", "Mg3": "4 Te at 2.79 Å [MgTe₄ tetrahedron]", "Te1": "4 Mg at 2.79 Å", "Te2": "4 Mg at 2.79 Å", "Te3": "4 Mg at 2.79 Å"}, "lowest_mixture_of_other_formulas": [{"formula": "MgTe2", "space_group": "Pa-3", "share_of_atoms": 0.75, "formation_energy_eV_per_atom": -0.716, "structure_is_from": "the Materials Project"}, {"formula": "Mg", "share_of_atoms": 0.25}], "energy_above_that_mixture_meV_per_atom": -493}, "measured": ["Measured on MgTe (phase not stated): band gap 3.49 eV.", "Measured on MgTe (F-43m): band gap 3.5 eV (quoted in the Experimental column of Table 1).", "Measured on MgTe (F-43m): band gap 3.6 eV.", "Measured on MgTe (phase not stated): band gap 3.5 eV (approximate).", "Measured on MgTe (phase not stated): cohesive energy 2.86 eV per atom (heats of formation).", "Measured on MgTe (phase not stated): cohesive energy 571 kJ/mol (heats of formation).", "Measured on MgTe (wurtzite, P63mc): density 3.85 g/cm³.", "Measured on MgTe (phase not stated): density 3.86 g/cm³ (hexagonal).", "Measured on MgTe (phase not stated): formation enthalpy -50 kcal/mol (298 K).", "Measured on MgTe (phase not stated): formation enthalpy -1.08 eV/atom (298 K).", "Measured on MgTe (P63mc): formation enthalpy -208 kJ/mol (powder, tabulated experimental enthalpy).", "Measured on MgTe (P63mc): volume 32.42 Å³/atom (diffraction).", "Measured on MgTe (P63mc): volume 33.00 Å³/atom (diffraction)."], "notes_on_the_results": {"notes": ["Through its 4 Te, each Mg shares corners with 12 Mg (Mg–Te–Mg 109 to 110°).", "Another structure of this formula, a measured one (COD 1538744) in space group P6_3mc, is level with the crystal, and has nearly the same volume.", "No moments survive from a start with parallel spins.", "The band gap is direct, at Γ."]}, "run_times": {"relaxation_and_ground_state": ["The learned potential PET-MAD, first guess at the structure, which DFT may not use (6 atoms): 14 s on 4 vCPUs (AMD EPYC).", "r²SCAN+rVV10 single point, 3 runs (6 atoms): from 5 s (49 k-points) to 10 s (242 k-points) on 4 vCPUs (AMD EPYC), summing to 24 s.", "r²SCAN+rVV10 relaxation (6 atoms, 50 k-points, 4 steps): 14 s on 4 vCPUs (AMD EPYC).", "r²SCAN+rVV10 single point with band energies, 2 runs (6 atoms, 50 k-points): 7 s (bands at 19 k-points) and 10 s (bands at 56 k-points) on 4 vCPUs (AMD EPYC).", "r²SCAN+rVV10+SOC single point with band energies (6 atoms, 49 k-points, bands at 7 k-points): 13 s on 4 vCPUs (AMD EPYC).", "r²SCAN+rVV10+SOC single point with band energies (6 atoms, 49 k-points, with a search for the band edges over many further k-points): 9 s on 16 vCPUs (AMD EPYC).", "Together these used 7.9 vCPU-minutes."]}}